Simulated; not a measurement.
{"formula": "HfAs2O7", "space_group": "P2_1/c", "property": "point defect", "of": {"defect": "As vacancy", "site": ["As", "4e", 0.3901, 0.0204, 0.69]}, "method": {"name": "r²SCAN supercell at one k-point, searched from several starting structures in PBEsol, corrected for its size, and set against HSE06's band edges", "program": "VASP 6.6.1, with our DFT code for the band edges and the permittivity, and pydefect 0.10.1 for the correction"}, "notes": ["Each charge's spin was chosen at a k-point that splits degenerate levels, and in PBEsol unless another came close there, so a higher one may be the true one. Only the nearest neighbours are listed, so longer bonds may be left out.", "The remaining notes are on the crystal's structure and ground state.", "The gap in r²SCAN is typically 20 to 30% too narrow, by our tests."], "caution": "Some of these results are doubtful; see the notes after them.", "structure": {"cell": {"a": 5.423, "b": 13.27, "c": 10.186, "beta": 121.48}, "sites": [["Hf", "4e", 0.1314, 0.1531, 0.345], ["As", "4e", 0.2828, 0.6865, 0.5653], ["As", "4e", 0.3901, 0.0204, 0.69], ["O", "4e", 0.0191, 0.6768, 0.3828], ["O", "4e", 0.1395, 0.5282, 0.2186], ["O", "4e", 0.1822, 0.7457, 0.1666], ["O", "4e", 0.2676, 0.1197, 0.5729], ["O", "4e", 0.3294, 0.5623, 0.6314], ["O", "4e", 0.4036, 0.2233, 0.9112], ["O", "4e", 0.4621, 0.0665, 0.3649]], "relaxed_in": "r²SCAN", "starting_structure": "a guess, made by putting other elements into another crystal's structure, and relaxing or resizing it with learned potentials"}, "values": {"stable_charges": null, "transition_levels": null, "formation_energy_with_fermi_level_at_valence_band_top_eV": null, "formation_energy_with_fermi_level_in_mid_gap_eV": null}, "ground_state": {"method": "r²SCAN", "program": "our DFT code", "energy_above_hull_meV_per_atom": 0, "magnetic_order": "none"}, "notes_on_the_results": {"notes": ["Charges from +3 to −5 were calculated, in a supercell of 80 atoms whose images lie 10.2 Å apart. There, at one mean-value k-point, away from Γ, VASP relaxed 71 defect structures with PBEsol, and then, with r²SCAN, the best at each charge that the defect held. A relaxation stops, often at its first step in the second functional, once it is predicted to gain under 4 meV more in the first or 8 meV in the second, and that gain is counted. One that runs out of steps may have up to 50 meV left. The size correction (after Kumagai and Oba) uses a static permittivity of 8.0 to 8.5 by axis. Of two sites it is on the one that is lowest at a charge of −5, by 4.17 eV in PBEsol. Its other charges were started only there, and on another site its levels may differ.", "The band edges are HSE06's, by our DFT code, 6.2 eV apart. Aligned by the mean electrostatic potential, HSE06's valence-band top lies 0.82 eV below r²SCAN's, and its conduction-band bottom 0.47 eV above r²SCAN's, whose gap is 4.95 eV with the supercell's settings. These values leave out spin–orbit coupling, which hardly changes the ground state's gap. Unless it is said below, a deep level stays put while those edges move, so its depth changes by that edge's shift.", "The defect's levels aren't settled, since at a charge of 0 and −1 a run didn't finish or didn't settle.", "The study goes on without counting those runs of the defect, so none of the numbers below is settled. As the Fermi level rises through the gap, the defect's charge goes from +3 to +2, then 0, then −1, then −2, then −3, then −4, then −5. (+3/+2) lies 0.11 eV above the valence-band top and 6.13 eV below the conduction-band bottom. (+2/0) lies 2.40 eV above the valence-band top and 3.84 eV below the conduction-band bottom. It takes more than one electron at once, but there the charge +1 lies 0.09 eV higher, so near that a negative U isn't shown. (0/−1) lies 3.02 eV above the valence-band top and 3.22 eV below the conduction-band bottom. (−1/−2) lies 3.46 eV above the valence-band top and 2.78 eV below the conduction-band bottom. (−2/−3) lies 3.86 eV above the valence-band top and 2.39 eV below the conduction-band bottom. (−3/−4) lies 4.34 eV above the valence-band top and 1.90 eV below the conduction-band bottom. (−4/−5) lies 4.42 eV above the valence-band top and 1.82 eV below the conduction-band bottom.", "At a charge of −5, one O atom nearby moves 1.3 Å, and then has 1 As at 1.80 Å and 1 Hf at 1.97 Å, while 2 other O atoms move 0.7 to 1.2 Å. At a charge of −4, with one unpaired electron and 71% of the atoms' spin on one O, one O atom nearby moves 1.4 Å, and then has 1 As at 1.80 Å and 1 Hf at 1.98 Å, while 2 other O atoms move 0.7 to 1.2 Å. At a charge of −3, one O atom nearby moves 1.7 Å, and then has 1 O at 1.42 Å, while 2 other O atoms move 0.9 to 1.3 Å. At a charge of −2, with one unpaired electron and 93% of the atoms' spin on two O, one O atom nearby moves 1.7 Å, and then has 1 O at 1.32 Å, while one other O atom moves 1.2 Å away from the site. At a charge of −1, with two unpaired electrons and 91% of the atoms' spin on two O, one O atom nearby moves 1.7 Å, into the empty site, and then has 1 O at 1.24 Å, while one other O atom moves 1.3 Å away from the site.", "Formation energy, not settled: 6.86 eV with the Fermi level in mid-gap (2.04 eV at the valence-band top and −5.15 eV at the conduction-band bottom), under the conditions of growth that favour the defect most, with a chemical potential, counted from the element at 0 K, of −1.82 eV for As, in equilibrium with O₂ gas at 1000 K and 1 bar and solid Hf₂O(AsO₄)₂ (structure by analogy). Under the conditions that favour it least, it costs 0.77 eV more. Where the energy is below zero, the defect would form until it had moved the Fermi level.", "At a charge of 0 the defect can capture an electron from the conduction-band bottom, which frees 3.22 eV. Its luminescence isn't settled, since with the atoms held the charge of −1 didn't stay on the defect, so these numbers are only for information. The atoms then rearrange, by 17.3 amu^½ Å in mass-weighted distance, and give 3.25 eV to phonons, which is more than that, so it gives off no light. Of that relaxation, 0.22 eV is the correction for the cell's size, mostly for the ions' polarisation beyond it. The motion and its forces are only those within the cell. An atom moves by 1.5 Å or more, so that distance is too long if a like site lies nearer. By the forces that set off that motion, the phonons' mean energy is 17 meV, and so the Huang–Rhys factor is 189. The two states' parabolas cross 0.00 eV up, which is the classical barrier to capture without light. Any error in HSE06's gap passes into these energies.", "At a charge of +3, 0, −1 and −3 at least one starting structure didn't settle, or rearranged the whole cell, and is left out. At a charge of −3 or above, the vacancy's holes can bond the anions around it in many ways. So further starting structures brought those anions together, or moved one towards the empty site. The most promising new structures, if any, were also relaxed in r²SCAN, and count where it finds them clearly lower. A still lower one isn't ruled out. That near the valence-band top, and at so high a charge, (+3/+2) may not lie in the gap at all, given the error of the correction for the cell's size. At a charge of −5 the correction for the cell's size is 4.3 eV. It takes the charge as a point, and hasn't been tested here at so high a charge, so what rests on that state is less sure than usual."], "on_the_method": {"known_error": "This sort of defect wasn't checked systematically, but donors' levels deeper than 0.1 eV were 0.4 eV from measured ones on average, and anion vacancies' 0.6 eV; formation energies were 0.5 eV off for Schottky and Frenkel pairs, nearly all in halides, and a like calculation of neutral oxygen vacancies was 0.8 eV off."}}, "run_times": {"this_property": ["Our DFT code, r²SCAN single point (40 atoms, 24 k-points): 13 s on 16 vCPUs (AMD EPYC).", "Our DFT code, HSE06 single point (40 atoms, 12 k-points): 2.5 min on 32 vCPUs (AMD EPYC).", "Our DFT code, r²SCAN single point with band energies (40 atoms, 40 k-points, bands at 4 k-points): 18 s on 16 vCPUs (AMD EPYC).", "Our DFT code, r²SCAN DFPT Γ-point phonons, permittivity and Born charges with their ground state (40 atoms, 24 k-points, further k-points of its own for the field's response): 3.9 min on 16 vCPUs (AMD EPYC).", "pydefect, finite-size charge corrections, 75 runs: 1 to 4 s each on 4 vCPUs, summing to 2.9 min.", "Its runs, timed or not, include those on the perfect crystal, and any on an element, but not those behind its hull of competing phases."]}}